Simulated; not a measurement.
{"formula": "Sr3SnS4", "space_group": "Pmmm", "property": "refractive index and optical absorption", "method": {"name": "r²SCAN+rVV10 by independent particles, moved to HSE06's gap, without excitons, local fields, phonons or spin–orbit coupling", "program": "dft", "known_error": "In our tests on 54 crystals with direct gaps over 1.2 eV, it missed the refractive index measured below the gap by 3% on average, while Abbe numbers were about a quarter too high, and absorption near the edge was often only half the measured."}, "notes": ["The onsets share the error of HSE06's gap. In our tests on 150 semiconductors to which it gave 1 to 4 eV, HSE06 missed the measured gap by 0.3 eV on average, and was up to about 1 eV too narrow in ionic ones.", "Coordinates of k are in the reciprocal axes of the conventional cell.", "The remaining notes are on the crystal's structure and ground state.", "The gap in r²SCAN+rVV10 is typically 20 to 30% too narrow, by our tests."], "caution": "Some of these results are doubtful; see the notes after them.", "values": {"refractive_index_at_long_wavelengths": 2.55, "electronic_permittivity": 6.51, "refractive_index_at_589_nm": 3.29, "refractive_index_at_589_nm_by_polarisation": {"along a": 2.61, "along b": 4.36, "along c": 2.6}, "birefringence_at_long_wavelengths": 0.388, "birefringence_at_589_nm": 1.756, "abbe_number": null, "onset_of_direct_absorption_at_1_per_μm_eV": 2.2, "onset_above_band_gap_eV": 0.23, "onset_of_direct_absorption_at_10_per_μm_eV": 2.23, "direct_absorption_at_589_nm_per_μm": 0, "efficiency_of_an_ideal_solar_cell_0.5_μm_thick_by_direct_absorption_percent": 16.3}, "structure": {"cell": {"a": 4.224, "b": 5.961, "c": 8.456}, "sites": [["Sr", "1a", 0, 0, 0], ["Sr", "2t", 0.5, 0.5, 0.2527], ["Sn", "1c", 0, 0, 0.5], ["S", "1e", 0, 0.5, 0], ["S", "1g", 0, 0.5, 0.5], ["S", "2s", 0.5, 0, 0.253]], "relaxed_in": "r²SCAN+rVV10", "starting_structure": "a calculated one, made by putting other elements into a structure from the Materials Project or the Crystallography Open Database and relaxing it with the learned potential PET-OMat"}, "ground_state": {"method": "r²SCAN+rVV10", "program": "dft", "energy_above_hull_meV_per_atom": 40, "magnetic_order": "none"}, "notes_on_the_results": {"notes": ["Every transition is moved up by 0.36 eV, which makes the least direct gap 2.20 eV, as in HSE06. The band gap in HSE06 is 1.97 eV, and without phonons nothing is absorbed between the two.", "The transition across r²SCAN+rVV10's least direct gap, at the zone-boundary point k = (0.5, 0.5, 0.5), is allowed: its Kane energy 2|p|²/m is 6.06 eV, as a mean over polarisations (0.00 along a, 18 along b and 0.00 along c).", "Some polarisation reaches 1 per μm at 2.20 eV, and at 2.87 eV all of them do, a spread of 0.68 eV. By axis, it is first reached at 2.87 eV along a, 2.20 eV along b and 2.43 eV along c.", "Up to 9 eV, the mean ε₂, smoothed by 0.1 eV, has peaks of 8.2 at 2.4 eV and 9.7 at 5.2 eV.", "The mean index doesn't rise from 656 nm to 486, where it is 2.95 and 2.12, so it has no Abbe number.", "Sunlight (AM1.5G) offers 15.2 mA/cm² above the band gap of 1.97 eV, of which a film 500 nm thick on a mirror, with no reflection at its front, absorbs 10.6 by direct transitions. With only the radiative loss of a perfect absorber with that gap, a film's efficiency would be 16.3%.", "Spin–orbit coupling, which is left out, narrows the least direct gap by 0.15 eV, and may move the onsets by as much. The absorption at 589 nm could then be much stronger.", "The remaining notes are on the crystal's structure and ground state.", "Another structure of this formula, one from OQMD in space group Pmm2, lies 12 meV per atom below the crystal."]}, "run_times": {"this_property": ["HSE06 single point with band energies (8 atoms, 64 k-points, bands at 3 k-points): 10 s on 16 vCPUs (AMD EPYC).", "r²SCAN+rVV10 single point with independent-particle optics (8 atoms, 80 k-points, 40-point k-mesh for the optics, 88 bands, k·p interpolation between the k-points): 45 s on 4 vCPUs (AMD EPYC).", "r²SCAN+rVV10 single point with independent-particle optics (8 atoms, 80 k-points, 1 k-point for the optics, 30 empty bands): 17 s on 4 vCPUs (AMD EPYC).", "Together these used 6.8 vCPU-minutes."]}}